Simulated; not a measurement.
{"molecule": "NbMe4", "what": "The cross section and rate for the ionisation of tetramethylniobium by electrons, with its polarisability, in the gas", "formula": "C4H12Nb", "ligands": {"Me": "methyl"}, "about": "Each species is calculated as one molecule in vacuum, in its lowest form found. Molecules are chosen to fill series, and some have never been made.", "series": ["The ions of MMe4, in the gas", "The ions of NbX4, in the gas", "The ions of NbMeₙ, in the gas"], "method": {"structure": "The lowest form found of the neutral, a doublet, from starts that the learned potential OrbMol-v2 proposed. It was relaxed in ωB97X-D3(BJ), in PySCF.", "cross_section": "The binary-encounter-Bethe (BEB) model of Kim and Rudd (Phys. Rev. A 50, 3954), a formula with no fitted constant, on the binding and kinetic energies of Hartree–Fock orbitals from PySCF 2.15.1. Those are in def2-TZVP. The level with the largest share (99%) of the orbital that ωB97X-D3(BJ)'s ion lacks is moved to ωB97M-V's vertical ionisation energy, as is any that lies above that, and the others keep Hartree–Fock's energies, which are often too deep. The rates depend strongly on those levels, so they're rougher than the peak. It's the total over all the ions that a collision gives, but leaves out excitation followed by autoionisation. Orbitals of like energies are listed together. Atoms beyond Ne have that basis uncontracted, and SBKJC core potentials, after Huo and Kim (Chem. Phys. Lett. 319, 576). Ionisation from those cores is left out.", "on_G₀W₀'s_levels": "The same sum, on ωB97X-D3(BJ)'s orbitals in that basis, with their binding energies from PySCF's G₀W₀ (density-fitted, by analytic continuation), and with no level moved. Each estimates a band of the photoelectron spectrum, without spin–orbit coupling, though beyond about 20 eV a real band often breaks up into satellites. Levels that DFT puts deeper than 40 eV only keep DFT's energies, and are marked so. A level's make-up is Löwdin's, in the free atoms' orbitals. Each spin has levels of its own, which only roughly stand for the ion's multiplets.", "dipole_and_polarisability": "ωB97M-V without its VV10 term, in PySCF, with all electrons in x2c-TZVPPall and diffuse functions. The polarisability is the electronic part alone, from the dipole in small static fields."}, "checks_against_measurements": ["On 1 measured peak cross section of a transition metal's compound, BEB on Hartree–Fock's levels is off by 0.30 Å² (2.0%), but that is too few to judge. BEB on G₀W₀'s levels is off by 9.7%.", "The rates, and the cross sections away from the peak, aren't checked.", "On 23 measured first photoelectron bands of transition metals' compounds (mostly closed shells), G₀W₀ is off by a mean of 0.25 eV (2.6%) and at most 0.7 eV, which passes the limit of 5% that was set beforehand. Their deeper levels aren't checked.", "On 16 measured polarisabilities (of hydrides, halides, three metallocenes and OsO4), ωB97M-V is off by a mean of 0.31 Å³ (3.6%), which passes the limit of 6% that was set beforehand, as do its trends. It had no case like this one, so this counts as unchecked."], "vertical_ionisation_energy_eV": {"ωB97M-V": 6.51, "PBE0-D3(BJ)": 6.42, "r²SCAN-D4": 6.26, "B2GP-PLYP-D3(BJ)": 6.37, "CCSD(T)": 6.47}, "Hartree–Fock_orbitals_[binding_eV,kinetic_eV,electrons]": [[8.9, 48.2, 1, "moved to the ionisation energy"], [10.6, 34.1, 2], [11.0, 34.7, 4], [11.2, 27.1, 2], [14.4, 25.6, 6], [14.8, 24.3, 9], [15.1, 25.3, 1], [24.6, 33.1, 8], [44.6, 45.5, 2], [46.0, 45.4, 2], [47.1, 45.1, 2], [75.3, 31.0, 2], [304.5, 435.9, 8]], "BEB_cross_section_Å²": {"8 eV": 0.204, "10 eV": 0.468, "12 eV": 1.13, "15 eV": 2.82, "20 eV": 7.07, "30 eV": 12.6, "50 eV": 16.8, "70 eV": 17.6, "100 eV": 16.9, "200 eV": 13.3, "500 eV": 7.69, "1000 eV": 4.64}, "its_peak": {"eV": 70, "Å²": 17.6}, "BEB_rate_coefficient_for_Maxwellian_electrons_m³_per_s": {"kT = 2 eV": {"value": 7.8e-16, "with_the_methods'_highest_and_lowest_ionisation_energies": [7.8e-16, 8.8e-16]}, "kT = 3 eV": {"value": 4.7e-15, "with_the_methods'_highest_and_lowest_ionisation_energies": [4.7e-15, 5e-15]}, "kT = 5 eV": {"value": 2.7e-14, "with_the_methods'_highest_and_lowest_ionisation_energies": [2.7e-14, 2.7e-14]}, "kT = 10 eV": {"value": 1.3e-13, "with_the_methods'_highest_and_lowest_ionisation_energies": [1.3e-13, 1.3e-13]}}, "on_G₀W₀'s_levels": {"G₀W₀_levels_[binding_eV,kinetic_eV,electrons,make-up]": [[6.6, 46.5, 1, "86% Nb 4d"], [9.6, 35.5, 2, "68% C 2p, 22% Nb 4d"], [10.0, 36.1, 4, "60% C 2p, 30% Nb 4d"], [10.3, 27.4, 2, "79% C 2p"], [13.4, 26.3, 6, "58% C 2p, 39% H 1s"], [13.9, 24.8, 10, "56% C 2p, 36% H 1s"], [21.4, 33.9, 8, "51% C 2s, 41% H 1s"], [40.6, 45.3, 3, "97% Nb 4p", "DFT's"], [41.3, 45.1, 3, "97% Nb 4p", "DFT's"], [66.2, 31.1, 2, "95% Nb 4s", "DFT's"], [278.7, 435.5, 8, "99% C 1s", "DFT's"]], "BEB_cross_section_Å²": {"8 eV": 0.202, "10 eV": 0.538, "12 eV": 1.78, "15 eV": 4.24, "20 eV": 8.98, "30 eV": 15.1, "50 eV": 19.4, "70 eV": 20.1, "100 eV": 19.2, "200 eV": 14.8, "500 eV": 8.52, "1000 eV": 5.12}, "its_peak": {"eV": 68, "Å²": 20.1}, "BEB_rate_coefficient_for_Maxwellian_electrons_m³_per_s": {"kT = 2 eV": 1e-15, "kT = 3 eV": 6.4e-15, "kT = 5 eV": 3.4e-14, "kT = 10 eV": 1.6e-13}, "agreement": "Its first level, at 6.55 eV, is 1% above ωB97M-V's vertical ionisation energy. Its peak is 14% above that on Hartree–Fock's levels, and its rate at kT = 3 eV is 35% above theirs."}, "in_ωB97M-V": {"dipole_moment_D": 0.0, "mean_polarisability_Å³": 15.4}, "atoms_in_ωB97X-D3(BJ)_Å": "Nb 0.000 0.000 0.000; C -0.002 -1.099 1.838; H -0.336 -2.148 1.742; H 0.963 -1.089 2.378; H -0.744 -0.571 2.472; C 1.422 -0.987 -1.262; H 2.459 -0.970 -0.881; H 1.403 -0.400 -2.204; H 1.161 -2.030 -1.516; C -1.947 0.034 -0.892; H -2.736 0.465 -0.249; H -1.991 0.530 -1.878; H -2.193 -1.037 -1.046; C 0.527 2.052 0.314; H -0.132 2.590 1.020; H 1.537 2.006 0.771; H 0.608 2.650 -0.611", "run_times": ["ωB97X-D3(BJ) relaxations of a neutral species, with its vibrations, and its single points in four functionals and with spin–orbit coupling, and its ions at that structure, its Hartree–Fock orbitals and its dipole in small fields, in PySCF (17 atoms): 1,288 s on 8 vCPUs (AMD EPYC).", "ωB97X-D3(BJ) single points of a neutral and its cation, with the neutral's Hartree–Fock orbitals and G0W0 levels, in PySCF (17 atoms): 120 s on 4 vCPUs (AMD EPYC)."]}